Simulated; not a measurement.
{"material": "Ba on BP(001)", "family": "semiconductors under one contact", "design": {"semiconductor": "BP", "face": "(001)", "contact": "Ba"}, "name": "Ba on BP(001)", "semiconductor": "BP", "semiconductor_face": "(001)", "contact": "Ba", "contact_structure": "bcc", "contact_space_group": "Im-3m", "spin": "none, so any magnetic order is left out", "terminating_element": null, "segregated_element": null, "method": "Periodic cells of alternating semiconductor and contact, each with two interfaces and its own orientation of the contact, which takes the strain. The learned potential PET-MAD chose each cell's endings and arrangement. Our DFT code then relaxed all but the semiconductor's middle in r²SCAN (PAW, 480 eV). A barrier joins r²SCAN's Fermi level to the bulk's HSE06 band edges through the electrostatic potential in that middle, with spin–orbit coupling in the valence edge. It and the interface energy are means of the cell's two interfaces. The interface energy is against the bulk semiconductor and the strained contact, whose strain energy is the learned potential's, at the chemical potentials given, which are in the middle of any range that is left free, and against the pure element for any added atoms. That with no reservoir has each cell at the potentials that favour it least, of those that the two crystals allow. A relaxation has settled once its forces are under 0.12 eV/Å and the next step promises under 0.03 eV, or once they are under 0.35 eV/Å and two steps have gained under 0.03 eV.", "check_against_measurements": {"summary": "The calculated electron barriers were compared with 84 published values, for cleanly laid metals and a few silicides on 16 semiconductors, and their difference between two semiconductors under one contact was 0.42 eV off (root mean square), or 0.38 eV without two partly finished cases. Diamond, SiC, GaN and ZnO were then set aside, as their barriers had been 0.6 to 1.2 eV off in separate checks of changing the contact, and on the other eleven it was 0.30 eV off, against 0.58 eV for predicting none, with barriers that were 0.16 eV too low on average, and nearly 0.4 eV on ZnS, ZnTe and CdTe. The difference between two contacts on one III–V crystal was worse than predicting none, and so was that between two nitrides or other such compounds on Si or Ge. On Ge, counting a later comparison, six of the seven contacts that were calculated under 0.35 eV measure 0.49 to 0.60. The ordered alloys, InAs, GaSb, AlSb, AlP, BP, BAs, BeTe, CdSe, the polar faces of CdS, compound contacts on any of these but Si and Ge, hole barriers, interface energies and the effect of changing the face are unchecked.", "properties": {"electron barrier": {"bar": "missed, with an error in a change of 0.42 eV, against a bar of 0.40 and 1.50 for predicting no change, once two partly finished cases are counted", "least_change_taken_as_resolved": "0.45 eV"}}, "failed": {"a barrier's change between two contacts on one III–V crystal": "an error in a change of 0.22 eV, against a bar of 0.40 and 0.17 for predicting no change", "a barrier's change between two nitrides or other such compounds on Si or Ge": "an error in a change of 0.36 eV, against a bar of 0.40 and 0.26 for predicting no change"}}, "notes": ["every interface is clean and at 0 K; the search lets the outer 3 to 4 Å of each crystal mix, which for a reactive metal can take up most or all of the contact, as that may be only 11 Å thick", "the search is short and can miss the lowest arrangement, and the barriers have no image lowering or band bending", "the k-mesh is shifted to leave out the zone's centre, so states at a band's very edge aren't sampled; a negative barrier means that the Fermi level lies in the band, and its size is rough", "VASP supplied the band edges' small steps from the k-mesh to the true extrema, and the spin–orbit shift"], "caution": "Some of these results are doubtful; see the notes after them.", "electron_barrier_eV": 1.16, "hole_barrier_eV": 0.79, "hse06_band_gap_eV": 1.95, "interface_energy_J_per_m2": -1.32, "interface_energy_with_no_reservoir_J_per_m2": -0.64, "values_are": "means over the cells", "cells_without_a_result": 0, "barrier_standard_error_eV": 0.14, "barrier_standard_error_is": "from the 0.14 eV by which such a contact's cells usually scatter", "chemical_potentials_against_the_elements_eV": {"B": -0.48, "P": -0.48, "Ba": 0.0}, "cells": [{"contact_face": "(100)", "contact_strains_percent": [0.0, 0.0], "area_angstrom2": 51.3, "formula": "B45Ba10P54", "electron_barrier_eV": 1.16, "hole_barrier_eV": 0.79, "interface_energy_J_per_m2": -1.32, "rough_electron_barriers_at_the_semiconductors_upper_and_lower_faces_from_the_field_in_its_middle_eV": [1.1, 1.22], "k_mesh": [4, 4, 1], "largest_force_eV_per_angstrom": 0.078, "relaxation_settled": true, "thickest_mixed_layer_angstrom": 3.1, "contact_atoms": 10, "contact_atoms_over_3.6_angstrom_from_the_semiconductors": 0, "structure_from_the_learned_potential": {"lattice_angstrom": [[3.205, 6.409, 0.0], [-6.409, 3.205, 0.0], [0.765, -0.203, 33.555]], "species": ["P", "P", "Ba", "Ba", "Ba", "P", "P", "P", "P", "P", "B", "B", "B", "B", "B", "P", "P", "P", "P", "P", "B", "B", "B", "B", "B", "P", "P", "P", "P", "P", "B", "B", "B", "B", "B", "P", "P", "P", "P", "P", "B", "B", "B", "B", "B", "P", "P", "P", "P", "P", "B", "B", "B", "B", "B", "P", "P", "P", "P", "P", "B", "B", "B", "B", "B", "P", "P", "P", "P", "P", "B", "B", "B", "B", "B", "P", "P", "P", "P", "P", "B", "B", "B", "B", "B", "P", "P", "P", "P", "P", "B", "B", "B", "B", "B", "P", "P", "P", "P", "P", "Ba", "Ba", "Ba", "P", "P", "Ba", "Ba", "Ba", "Ba"], "cartesian_positions_angstrom": [[-3.608, 5.27, -14.65], [1.713, 6.826, -14.814], [-3.394, 7.671, -12.67], [0.441, 1.82, -12.48], [0.16, 7.948, -12.092], [-4.845, 3.214, -10.294], [-1.575, 3.653, -10.218], [-1.62, 5.994, -10.247], [1.63, 5.963, -10.166], [1.617, 3.631, -10.137], [-3.215, 3.258, -9.145], [-0.012, 6.318, -9.086], [-3.182, 9.566, -9.078], [-0.01, 3.308, -9.059], [-3.178, 6.428, -9.058], [-3.174, 1.603, -8.022], [-0.025, 1.62, -8.002], [-3.256, 4.822, -7.937], [-3.133, 8.01, -7.895], [-0.008, 4.815, -7.842], [-1.601, 1.603, -6.836], [-4.842, 4.798, -6.818], [-1.547, 8.021, -6.801], [-1.634, 4.815, -6.782], [1.63, 4.809, -6.784], [-4.797, 3.212, -5.669], [1.596, 3.195, -5.678], [1.611, 6.419, -5.673], [-1.618, 3.201, -5.676], [-1.593, 6.418, -5.666], [0.005, 6.408, -4.529], [-3.207, 3.202, -4.526], [-3.205, 6.412, -4.538], [0.005, -0.001, -4.534], [-0.003, 3.205, -4.535], [-3.205, 1.602, -3.399], [-3.205, 4.807, -3.399], [-3.205, 8.012, -3.399], [0.0, 1.602, -3.399], [0.0, 4.807, -3.399], [1.602, 4.807, -2.266], [-1.602, 1.602, -2.266], [-1.602, 4.807, -2.266], [-1.602, 8.012, -2.266], [-4.807, 4.807, -2.266], [1.602, 6.409, -1.133], [-1.602, 3.205, -1.133], [-1.602, 6.409, -1.133], [-4.807, 3.205, -1.133], [1.602, 3.205, -1.133], [-3.205, 6.409, 0.0], [0.0, 0.0, 0.0], [0.0, 3.205, 0.0], [0.0, 6.409, 0.0], [-3.205, 3.205, 0.0], [-3.205, 8.012, 1.133], [0.0, 1.602, 1.133], [0.0, 4.807, 1.133], [-3.205, 1.602, 1.133], [-3.205, 4.807, 1.133], [-1.602, 4.807, 2.266], [-1.602, 8.012, 2.266], [-4.807, 4.807, 2.266], [1.602, 4.807, 2.266], [-1.602, 1.602, 2.266], [-1.602, 6.409, 3.399], [-4.807, 3.205, 3.399], [1.602, 3.205, 3.399], [1.602, 6.409, 3.399], [-1.602, 3.205, 3.399], [0.002, 3.194, 4.534], [-0.001, 6.387, 4.532], [-3.202, 3.195, 4.532], [-3.201, 6.407, 4.54], [0.001, 0.014, 4.532], [-0.007, 4.783, 5.683], [-3.21, 1.581, 5.658], [-3.223, 4.8, 5.671], [-3.231, 8.031, 5.668], [-0.018, 1.6, 5.683], [-1.613, 8.042, 6.771], [-1.616, 4.784, 6.786], [-1.616, 1.555, 6.805], [-4.824, 4.851, 6.809], [1.594, 4.807, 6.842], [-1.617, 6.424, 7.854], [-1.627, 3.14, 7.894], [-4.834, 3.26, 7.917], [1.597, 3.228, 8.004], [1.565, 6.383, 8.019], [-3.221, 3.196, 9.042], [-3.122, 6.434, 9.082], [-0.067, 3.185, 9.063], [-0.118, 6.448, 9.103], [-6.394, 3.236, 9.124], [-2.775, 4.775, 10.144], [-0.478, 4.775, 10.162], [-0.454, 8.077, 10.247], [-2.766, 8.037, 10.228], [-0.042, 1.647, 10.263], [1.369, 6.393, 12.076], [-4.594, 6.196, 12.145], [-1.905, 3.651, 12.963], [-0.388, 6.394, 14.889], [0.66, 4.444, 14.89], [3.167, 2.899, 15.994], [2.516, 7.23, 15.717], [0.176, 4.413, 18.061], [5.647, 5.534, 17.619]]}, "structure_relaxed_in_r2scan": {"lattice_angstrom": [[3.205, 6.409, 0.0], [-6.409, 3.205, 0.0], [0.997, 0.435, 33.478]], "species": ["P", "P", "Ba", "Ba", "Ba", "P", "P", "P", "P", "P", "B", "B", "B", "B", "B", "P", "P", "P", "P", "P", "B", "B", "B", "B", "B", "P", "P", "P", "P", "P", "B", "B", "B", "B", "B", "P", "P", "P", "P", "P", "B", "B", "B", "B", "B", "P", "P", "P", "P", "P", "B", "B", "B", "B", "B", "P", "P", "P", "P", "P", "B", "B", "B", "B", "B", "P", "P", "P", "P", "P", "B", "B", "B", "B", "B", "P", "P", "P", "P", "P", "B", "B", "B", "B", "B", "P", "P", "P", "P", "P", "B", "B", "B", "B", "B", "P", "P", "P", "P", "P", "Ba", "Ba", "Ba", "P", "P", "Ba", "Ba", "Ba", "Ba"], "cartesian_positions_angstrom": [[-3.694, 5.575, -15.024], [1.569, 7.046, -14.627], [-3.412, 7.744, -12.72], [0.581, 1.836, -12.618], [0.195, 7.942, -11.908], [-4.866, 3.28, -10.288], [-1.563, 3.673, -10.212], [-1.627, 5.999, -10.219], [1.639, 5.926, -10.135], [1.609, 3.583, -10.124], [-3.225, 3.255, -9.148], [-0.006, 6.307, -9.077], [-3.177, 9.567, -9.066], [-0.015, 3.296, -9.043], [-3.186, 6.406, -9.052], [-3.186, 1.597, -8.022], [-0.03, 1.613, -7.986], [-3.257, 4.808, -7.932], [-3.138, 7.996, -7.902], [-0.005, 4.81, -7.838], [-1.611, 1.605, -6.835], [-4.842, 4.808, -6.812], [-1.555, 8.008, -6.804], [-1.635, 4.812, -6.778], [1.633, 4.803, -6.776], [-4.802, 3.205, -5.674], [1.599, 3.199, -5.661], [1.614, 6.419, -5.671], [-1.62, 3.199, -5.672], [-1.598, 6.414, -5.658], [0.006, 6.407, -4.533], [-3.208, 3.206, -4.53], [-3.205, 6.41, -4.529], [0.006, 0.001, -4.535], [-0.007, 3.202, -4.536], [-3.205, 1.602, -3.399], [-3.205, 4.807, -3.399], [-3.205, 8.012, -3.399], [0.0, 1.602, -3.399], [0.0, 4.807, -3.399], [1.602, 4.807, -2.266], [-1.602, 1.602, -2.266], [-1.602, 4.807, -2.266], [-1.602, 8.012, -2.266], [-4.807, 4.807, -2.266], [1.602, 6.409, -1.133], [-1.602, 3.205, -1.133], [-1.602, 6.409, -1.133], [-4.807, 3.205, -1.133], [1.602, 3.205, -1.133], [-3.205, 6.409, 0.0], [0.0, 0.0, 0.0], [0.0, 3.205, 0.0], [0.0, 6.409, 0.0], [-3.205, 3.205, 0.0], [-3.205, 8.012, 1.133], [0.0, 1.602, 1.133], [0.0, 4.807, 1.133], [-3.205, 1.602, 1.133], [-3.205, 4.807, 1.133], [-1.602, 4.807, 2.266], [-1.602, 8.012, 2.266], [-4.807, 4.807, 2.266], [1.602, 4.807, 2.266], [-1.602, 1.602, 2.266], [-1.602, 6.409, 3.399], [-4.807, 3.205, 3.399], [1.602, 3.205, 3.399], [1.602, 6.409, 3.399], [-1.602, 3.205, 3.399], [-0.003, 3.19, 4.534], [-0.002, 6.391, 4.533], [-3.206, 3.195, 4.532], [-3.206, 6.408, 4.532], [0.001, -0.008, 4.534], [0.002, 4.782, 5.672], [-3.202, 1.584, 5.66], [-3.213, 4.804, 5.659], [-3.218, 8.012, 5.673], [-0.008, 1.588, 5.673], [-1.601, 8.023, 6.779], [-1.614, 4.766, 6.778], [-1.612, 1.539, 6.809], [-4.81, 4.825, 6.806], [1.594, 4.784, 6.833], [-1.605, 6.396, 7.853], [-1.631, 3.129, 7.9], [-4.81, 3.242, 7.917], [1.599, 3.205, 8.001], [1.579, 6.354, 8.003], [-3.217, 3.17, 9.05], [-3.118, 6.396, 9.069], [-0.071, 3.161, 9.08], [-0.102, 6.388, 9.086], [-6.382, 3.185, 9.099], [-2.79, 4.751, 10.152], [-0.487, 4.755, 10.183], [-0.417, 8.017, 10.205], [-2.753, 7.989, 10.204], [-0.086, 1.58, 10.236], [1.455, 6.313, 12.103], [-4.736, 6.246, 12.01], [-2.479, 3.199, 12.965], [0.451, 6.954, 15.076], [0.494, 4.651, 14.823], [3.806, 3.393, 15.44], [3.287, 8.04, 15.898], [0.536, 5.166, 17.955], [6.353, 6.027, 17.661]]}}], "notes_on_the_results": {"notes": ["in cell 1 the two interfaces together are rich in the semiconductor's anions, as the search could choose among a face's endings and add atoms; a real contact with fewer to draw on could have another barrier", "in cell 1 none of the contact's atoms is clear of the semiconductor's, so the Fermi level is the reacted layer's, which needn't be a metal", "in its cell the two crystals have mixed, so the interface isn't abrupt: the barrier there is that of the mixed layer found, and not of the contact's own crystal and face, and the interface energy includes the heat of that reaction, as far as this thin cell and short search let it go", "the search could add or remove atoms at the chemical potentials given, as if from a reservoir, and the interface energy includes what that gained; had the two crystals been their only source, with pure elements left over, the same cells would give −0.64 J/m², or less if those elements reacted in turn"]}, "run_times": ["structure search with the learned potential PET-MAD (109 atoms): 757 s on 16 vCPUs (AMD EPYC).", "r²SCAN relaxation in our DFT code (109 atoms): 96 s on 16 vCPUs (AMD EPYC).", "r²SCAN single point in our DFT code (109 atoms): 100 s on 16 vCPUs (AMD EPYC)."]}